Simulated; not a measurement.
{"formula": "ZnSeO3·H2O", "space_group": "P2_1/c", "property": "dielectric response", "method": {"name": "r²SCAN perturbation theory for the field, and r²SCAN+rVV10 finite displacements for the vibrations, at 0 K", "program": "dft"}, "notes": ["Harmonic stretches of bonds to H lie several per cent above the real ones.", "Any group that turns in the real crystal, and would add to the static permittivity, is held here in one orientation.", "The indices and the reflectance, at normal incidence, hold well below the gap and above the vibrations, and the polarisability is by Clausius and Mossotti's relation. A single permittivity is a mean over directions, and the single index and the reflectance follow from the mean electronic permittivity. The principal indices are listed lowest first, and the birefringence is their spread.", "Tensors have x along a and y in the plane of a and b, and a Born tensor is that of the atom at its site's listed position, with a row for each direction of the field. An element's sites are numbered in the structure's order.", "The listed frequencies are harmonic, at Γ and transverse, with each degenerate set given once. Stability away from Γ wasn't calculated.", "The remaining notes are on the crystal's structure and ground state.", "The gap in r²SCAN+rVV10 is typically 20 to 30% too narrow, by our tests."], "values": {"static_permittivity": 7.02, "electronic_permittivity": 3.19, "ionic_permittivity": 3.84, "refractive_index": 1.78, "principal_refractive_indices": [1.71, 1.791, 1.852], "birefringence": 0.142, "reflectance_below_the_gap": 0.079, "electronic_polarisability_Å3_per_formula_unit": 8.65, "static_permittivity_tensor": [[7.95, 0, -0.81], [0, 4.97, 0], [-0.81, 0, 8.15]], "electronic_permittivity_tensor": [[3.39, 0, -0.08], [0, 2.92, 0], [-0.08, 0, 3.24]], "born_charges_e": [{"site": "Zn", "mean": 2.3, "tensor": [[2.41, -0.18, 0.02], [0.09, 2.06, -0.02], [0.02, 0.04, 2.42]]}, {"site": "H1", "mean": 0.58, "tensor": [[0.47, -0.06, -0.17], [-0.03, 0.36, -0.07], [0, -0.04, 0.92]]}, {"site": "H2", "mean": 0.66, "tensor": [[0.83, -0.2, -0.33], [-0.09, 0.44, 0.05], [-0.42, 0.09, 0.72]]}, {"site": "Se", "mean": 2.59, "tensor": [[3.08, 0.49, -0.05], [0.51, 1.98, 0.05], [-0.07, 0.04, 2.72]]}, {"site": "O1", "mean": -1.61, "tensor": [[-2.6, 0.83, 0.09], [-0.02, -1.14, -0.02], [0.11, -0.08, -1.08]]}, {"site": "O2", "mean": -1.64, "tensor": [[-1.52, 0.55, -0.26], [0.18, -1.31, 0.36], [-0.19, 0.92, -2.1]]}, {"site": "O3", "mean": -1.7, "tensor": [[-1.58, -0.41, 0.42], [-0.05, -1.26, 0.29], [0.31, 0.87, -2.25]]}, {"site": "O4", "mean": -1.19, "tensor": [[-1.08, 0.08, 0.29], [0.19, -1.13, -0.07], [0.24, -0.06, -1.35]]}], "infrared_active_frequencies_cm-1": [76, 105, 120, 122, 145, 149, 159, 165, 174, 187, 197, 201, 237, 243, 244, 245, 268, 279, 282, 319, 321, 378, 410, 426, 434, 450, 470, 498, 498, 632, 661, 722, 740, 777, 783, 814, 834, 863, 874, 1601, 1604, 3409, 3413, 3550, 3551], "permittivity_that_each_adds": [0.0, 0.0, 0.17, 0.0, 0.33, 0.0, 0.75, 0.16, 0.17, 0.04, 0.01, 0.05, 0.0, 0.09, 0.04, 0.04, 0.17, 0.0, 0.22, 0.07, 0.01, 0.01, 0.12, 0.18, 0.03, 0.33, 0.0, 0.02, 0.01, 0.39, 0.0, 0.15, 0.05, 0.03, 0.04, 0.04, 0.03, 0.02, 0.0, 0.02, 0.0, 0.02, 0.0, 0.01, 0.0], "other_optical_frequencies_cm-1": [32, 42, 49, 79, 117, 124, 124, 140, 148, 161, 164, 170, 187, 196, 207, 231, 240, 250, 251, 277, 283, 284, 318, 320, 377, 408, 434, 455, 461, 476, 509, 512, 632, 660, 722, 751, 785, 786, 824, 827, 871, 884, 1603, 1606, 3410, 3414, 3549, 3550], "highest_polar_longitudinal_frequency_cm-1": 3575}, "structure": {"cell": {"a": 4.746, "b": 12.821, "c": 7.254, "beta": 128.81}, "sites": [["Zn", "4e", 0.197, 0.2318, 0.3811], ["H", "4e", 0.2701, 0.6088, 0.9535], ["H", "4e", 0.442, 0.627, 0.2183], ["Se", "4e", 0.3792, 0.598, 0.614], ["O", "4e", 0.0435, 0.6286, 0.6215], ["O", "4e", 0.2663, 0.1764, 0.6677], ["O", "4e", 0.2932, 0.6718, 0.3833], ["O", "4e", 0.4993, 0.1101, 0.3863]], "relaxed_in": "r²SCAN+rVV10", "starting_structure": "a calculated one from the Materials Project"}, "ground_state": {"method": "r²SCAN+rVV10", "program": "dft", "energy_above_hull_meV_per_atom": 4, "magnetic_order": "none"}, "notes_on_the_results": {"notes": ["Light that passes straight through the layers has indices of 1.791 and 1.852, which differ by 0.061.", "For a field straight across the layers the static permittivity is 4.97. Of the 3.84 that the ions add to the mean permittivity, 0.75 comes from the vibration at 159 cm⁻¹ (kinetic energy 55% Zn, 31% O and 13% Se), 0.39 from that at 632 cm⁻¹ (82% O and 17% Se) and 0.33 from that at 145 cm⁻¹ (75% O and 15% Zn). The lowest vibration that adds 0.1 or more is at 120 cm⁻¹ (59% Zn and 32% O), and adds 0.17. The polar vibrations' mean frequency, weighted by what each adds and taken over inverse squares, is 212 cm⁻¹.", "The lowest optical vibration's kinetic energy is 35% Zn, 34% Se and 30% O, and the highest one's 94% H.", "The structure's symmetry forbids piezoelectricity."], "on_the_method": {"known_error": "In our tests against measurements, in r²SCAN, electronic permittivities of main-group and closed-shell compounds were typically 4% too high (65 crystals), and static ones under 20 were 4% off (85, mostly measured at room temperature), but no tested crystal was molecular or hydrogen-bonded."}}, "run_times": {"this_property": ["r²SCAN+rVV10 finite-difference Γ-point phonons with their ground state (32 atoms, 30 k-points): 3.8 min on 16 vCPUs (AMD EPYC).", "r²SCAN DFPT permittivity and Born charges with their ground state (32 atoms, 30 k-points, further k-points of its own for the field's response): 31 s on 16 vCPUs (AMD EPYC).", "Together these used 69 vCPU-minutes."]}}